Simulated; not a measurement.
{"formula": "Bi2CoSnO6", "space_group": "P2_1/c", "property": "relaxed structure and formation energy", "method": {"name": "r²SCAN+U (U = 2.3 eV on Co)", "program": "dft", "known_error": "On oxides and halides with a U in our tests, it missed measured formation enthalpies by 0.03 eV per atom and volumes by 1% on average. Its competing phases and elements may have used one too. Put on one zero, their energies agreed within 0.13 meV per atom in nine of ten, but about one magnetic run in fifty ended in another state."}, "notes": ["The values with spin–orbit coupling rest on a further run, with no atom moved and the spins started along c. All the others leave it out. In our tests on four compounds of Pb, formation energies lay 0.12 eV per atom below measured enthalpies on average without the coupling, and 0.03 below with it.", "The hull is built from a list of measured and predicted phases of these elements, in the same method. Most of those were relaxed by a learned potential and then loosely by DFT, which in a few left the potential's cell as it was.", "The energies of the metals with a U, and of O₂, F₂ and Cl₂, each have a shift that is fitted to measured formation enthalpies.", "A label such as O1 counts that element's sites, in the structure's order.", "Our list of phases has no other structure of this formula, so none was compared.", "Its gap is called direct or indirect in the zone of the magnetic cell, which is twice as large as the crystal's primitive cell and folds its bands.", "In our tests on oxides, the gap in r²SCAN with a U missed measured ones by 0.5 eV on average, and was about as often too wide as too narrow.", "With spin–orbit coupling a gap in r²SCAN+U is usually too narrow, so it needn't be nearer the real one than the gap without.", "r²SCAN+U can choose the wrong magnetic order, or give one to a crystal that really has none."], "caution": "Some of these results are doubtful; see the notes after them.", "values": {"formation_energy_eV_per_atom": -1.49, "energy_above_hull_meV_per_atom": 50, "band_gap_eV": 3.12, "gap_is_direct": false, "least_direct_gap_eV": 3.14, "density_g_per_cm3": 8.93, "volume_Å3_per_atom": 12.86, "magnetic_order": "antiferromagnetic", "kind_of_order_is_decided_in_this_method": true, "net_moment_μB_per_formula_unit": 0.0, "formation_energy_with_spin_orbit_eV_per_atom": -1.39, "band_gap_with_spin_orbit_eV": 2.69, "dimensions_of_bonding": 3, "is_polar": false, "nearest_neighbours_Å": {"Sn–O": 2.07, "Co–O": 2.1, "Bi–O": 2.23}, "neighbours": {"Bi": "8 O at 2.23 to 2.80 Å", "Co": "6 O (2 at 2.10, 2 at 2.17 and 2 at 2.18 Å) [CoO₆ octahedron, angles 86 to 94°]", "Sn": "6 O (2 at 2.07 and 4 at 2.08 Å) [SnO₆ octahedron]", "O1": "1 Sn at 2.08 Å, 1 Co at 2.17 Å and 3 Bi (1 at 2.31, 1 at 2.72 and 1 at 2.79 Å)", "O2": "1 Sn at 2.07 Å, 1 Co at 2.18 Å and 3 Bi (1 at 2.29, 1 at 2.74 and 1 at 2.80 Å)", "O3": "1 Sn at 2.08 Å, 1 Co at 2.10 Å and 2 Bi at 2.23 and 2.55 Å"}, "shortest_distances_of_other_pairs_Å": {"Bi–Sn": 3.32, "Bi–Co": 3.32, "Co–Sn": 3.95, "Bi–Bi": 3.96}, "lowest_mixture_of_other_formulas": [{"formula": "Bi2Sn2O7", "space_group": "Cc", "share_of_atoms": 0.55, "formation_energy_eV_per_atom": -1.728, "structure_is_from": "OQMD"}, {"formula": "Bi2O3", "space_group": "P2_1/c", "share_of_atoms": 0.25, "formation_energy_eV_per_atom": -1.373, "structure_is_from": "the Materials Project"}, {"formula": "CoO", "space_group": "P6_3mc", "share_of_atoms": 0.2, "formation_energy_eV_per_atom": -1.233, "structure_is_from": "the Materials Project"}], "energy_above_that_mixture_meV_per_atom": 50}, "structure": {"cell": {"a": 5.52, "b": 5.895, "c": 9.603, "beta": 124.59}, "sites": [["Bi", "4e", 0.2408, 0.0475, 0.751], ["Co", "2a", 0, 0, 0], ["Sn", "2d", 0.5, 0, 0.5], ["O", "4e", 0.1361, 0.1825, 0.4506], ["O", "4e", 0.2743, 0.696, 0.4475], ["O", "4e", 0.3668, 0.0367, 0.2507]], "relaxed_in": "r²SCAN+U (U = 2.3 eV on Co)", "before_relaxation": {"source": "a calculated one from the Alexandria database", "space_group": "P2_1/c", "cell": {"a": 5.579, "b": 5.957, "c": 9.674, "beta": 124.76}, "sites": [["Bi", "4e", 0.241, 0.0531, 0.752], ["Co", "2a", 0, 0, 0], ["Sn", "2d", 0.5, 0, 0.5], ["O", "4e", 0.1353, 0.1837, 0.4488], ["O", "4e", 0.2731, 0.6944, 0.4482], ["O", "4e", 0.365, 0.0393, 0.2489]]}}, "notes_on_the_results": {"notes": ["DFT reaches this structure both by itself and after a learned potential has taken the relaxation's first steps. No distortion of lower symmetry was looked for, except any that an order of spins or orbitals brings, so the crystal may be unstable against one.", "Through its 8 O, Bi shares faces with 1 Co and 1 Sn, edges with 4 Bi, 2 Co and 2 Sn, and corners with 6 Bi, 1 Co and 1 Sn. Through its 6 O, Co shares faces with 2 Bi, edges with 4 Bi, and corners with 2 Bi and 6 Sn. Through its 6 O, Sn shares faces with 2 Bi, edges with 4 Bi, and corners with 2 Bi and 6 Co.", "The formation energy is relative to rhombohedral Bi, Co's fitted energy, grey Sn and O₂'s fitted energy.", "The CoO in the mixture lies 4 meV per atom below its usual form, which is in space group Fm-3m (COD 1533087).", "Occupations of the d shells' natural orbitals, out of 1 for each spin, with U = 2.3 eV on Co: Co, majority 1.00 × 3, 0.99 × 2 and minority 0.99 × 2, 0.12, 0.10, 0.04.", "The electrons with a U may settle in several states, and this is the lowest that a search found in this cell.", "Its band edges weren't searched for again with spin–orbit coupling, so its gap with that may be too wide."]}, "run_times": {"relaxation_and_ground_state": ["The learned potential PET-OMat, first guess at the structure, which DFT may not use (20 atoms): 11 s on 4 vCPUs (AMD EPYC).", "r²SCAN+U single point, 9 runs (20 atoms): from 14 s (36 k-points, light settings) to 79 s (36 k-points, spin-polarised) on 4 vCPUs (AMD EPYC), summing to 6.1 min.", "r²SCAN+U single point, 12 runs (spin-polarised): from 12 s (20 atoms, 36 k-points, light settings) to 2.1 min (40 atoms, 96 k-points) on 16 vCPUs (AMD EPYC), summing to 6.3 min.", "r²SCAN+U search for the lowest filling of the orbitals, 2 runs (20 atoms, 12 k-points, spin-polarised, light settings): 5.8 to 8.4 min each on 4 vCPUs (AMD EPYC).", "r²SCAN+U search for the lowest filling of the orbitals (40 atoms, 8 k-points, spin-polarised, light settings): 32 s on 16 vCPUs (AMD EPYC).", "r²SCAN+U relaxation, 2 runs (20 atoms, spin-polarised): 17 s (24 k-points, 5 steps) and 28 s (36 k-points, 9 steps) on 16 vCPUs (AMD EPYC).", "r²SCAN+U single point with band energies, 3 runs (40 atoms, spin-polarised): from 29 s (18 k-points, bands at 14 k-points) to 2.8 min (96 k-points, bands at 93 k-points) on 16 vCPUs (AMD EPYC), summing to 5.7 min.", "r²SCAN+U+SOC single point with band energies (40 atoms, 18 k-points, bands at 14 k-points): 14 min on 16 vCPUs (AMD EPYC).", "Together these used 8.7 vCPU-hours."]}}